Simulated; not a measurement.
{"formula": "ZrIr2In7", "space_group": "I4/mmm", "property": "plasma frequency and Fermi velocity", "method": {"name": "r²SCAN", "program": "The DFT code and BoltzTraP2 26.3.1", "known_error": "In our tests on 28 metals, its plasma frequencies missed the measured ones by 13% in the median and were mostly too high, most of all in the magnets Fe and FeSn, at 1.7 and 2.6 times the measured."}, "notes": ["BoltzTraP2 interpolated the bands from 1624 irreducible k-points. The sums over the Fermi surface are at 300 K, without spin–orbit coupling. The plasma frequency is Drude's, unscreened. All electrons are taken to have one mean free path λ, which isn't calculated. Correlations that make electrons heavier are left out."], "structure": {"cell": {"a": 4.49, "c": 21.541}, "sites": [["Zr", "2a", 0, 0, 0], ["Ir", "4e", 0, 0, 0.171], ["In", "2b", 0, 0, 0.5], ["In", "4d", 0, 0.5, 0.25], ["In", "8g", 0, 0.5, 0.1042]], "relaxed_in": "r²SCAN", "starting_structure": "a calculated one, made by putting other elements into a structure from the Materials Project or the Crystallography Open Database and relaxing it with the learned potential PET-OMat"}, "values": {"plasma_frequency_eV": 4.47, "rms_fermi_velocity_1e5_m_per_s": 7.61, "resistivity_times_mean_free_path_1e-16_ohm_m2": 19.7, "lowest_plasma_frequency_eV": 3.37, "highest_plasma_frequency_eV": 4.93, "resistivity_times_mean_free_path_along_best_axis_1e-16_ohm_m2": 16.4, "resistivity_times_mean_free_path_along_worst_axis_1e-16_ohm_m2": 33.2}, "ground_state": {"method": "r²SCAN", "program": "dft", "energy_above_hull_meV_per_atom": 29, "magnetic_order": "none"}, "notes_on_the_results": {"notes": ["The plasma frequency is 4.93 eV in the ab plane and 3.37 along c, with a root mean square of 4.47. On their own k-mesh, these sums have 0.29 states per eV and atom at the Fermi level.", "The resistivity times λ is 16.4 × 10⁻¹⁶ Ω m² in the ab plane and 33.2 along c, with a harmonic mean of 19.7."]}, "run_times": {"this_property": ["r²SCAN single point with band energies (10 atoms, 243 k-points, bands at 60 k-points): 21 s on 4 vCPUs (AMD EPYC).", "r²SCAN single point with band energies, 8 runs (10 atoms, 243 k-points): from 9 s (bands at 108 k-points) to 39 s (bands at 1,624 k-points) on 16 vCPUs (AMD EPYC), summing to 2.8 min.", "BoltzTraP2, band interpolation and Boltzmann transport, 5 runs (10 atoms): from 8 s (7 bands, 244 irreducible k-points) to 26 s (7 bands, 1,624 irreducible k-points) on 4 vCPUs (AMD EPYC), summing to 64 s.", "Together these used 50 vCPU-minutes."]}}